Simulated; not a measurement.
{"formula": "MgPd9Cu2", "space_group": "P4/mmm", "property": "Bader charges", "method": {"name": "r²SCAN, with Bader's analysis of the density", "program": "our DFT code", "known_error": "In our tests on over 100 crystals, our DFT code's and VASP's mean charges of an element differed by 0.01 e in the median, and by about 0.3 e at most, in perchlorates, where our DFT code's match a calculation with all the electrons."}, "notes": ["Sites are numbered by element in the order of the structure's list, and are given only where an element's atoms differ by 0.05 e or more.", "A Bader charge is not an oxidation state: in a salt it's usually smaller, and in an alloy it also counts how the atoms share the space.", "Our own script averages the atoms' charges, and gives any maximum of the density on a bond between two like atoms of a non-metal or metalloid to those atoms.", "Electrons between the atoms, as in an electride, count as an atom's unless the density has a maximum there."], "structure": {"cell": {"a": 3.864, "c": 11.631}, "sites": [["Mg", "1a", 0, 0, 0], ["Pd", "1c", 0.5, 0.5, 0], ["Pd", "2e", 0, 0.5, 0.5], ["Pd", "2h", 0.5, 0.5, 0.3363], ["Pd", "4i", 0, 0.5, 0.1726], ["Cu", "2g", 0, 0, 0.3366]], "relaxed_in": "r²SCAN", "starting_structure": "a calculated one from the Alexandria database"}, "values": {"mean_charges_e": {"Mg": 1.62, "Pd": -0.25, "Cu": 0.31}, "charges_of_unlike_sites_e": {"Pd1": -0.55, "Pd2": -0.11, "Pd3": -0.11, "Pd4": -0.32}, "mean_basin_volumes_Å3": {"Mg": 5.3, "Pd": 16.2, "Cu": 11.2}}, "ground_state": {"method": "r²SCAN", "program": "our DFT code", "energy_above_hull_meV_per_atom": 21, "magnetic_order": "none"}, "run_times": {"this_property": ["Our DFT code, r²SCAN single point with Bader charges (12 atoms, 486 k-points): 40 s on 4 vCPUs (Intel Xeon)."]}}